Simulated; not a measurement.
{"formula": "Cs2IrBr2F4", "space_group": "I4/mmm", "property": "Bader charges", "method": {"name": "r²SCAN+rVV10, with Bader's analysis of the density", "program": "our DFT code", "known_error": "In our tests on over 100 crystals, our DFT code's and VASP's mean charges of an element differed by 0.01 e in the median, and by about 0.3 e at most, in perchlorates, where our DFT code's match a calculation with all the electrons."}, "notes": ["A Bader charge is not an oxidation state: in a salt it's usually smaller, and in an alloy it also counts how the atoms share the space.", "Our own script averages the atoms' charges, and gives any maximum of the density on a bond between two like atoms of a non-metal or metalloid to those atoms.", "The values leave out spin–orbit coupling.", "The remaining notes are on the crystal's structure and ground state.", "The ground state's two gaps alone don't show whether spin–orbit coupling has inverted the bands.", "Without a U, the gap in r²SCAN+rVV10 of a compound with moments on an open d shell can be several times too narrow.", "With spin–orbit coupling a gap in r²SCAN+rVV10 is usually too narrow, unless the bands are inverted, so it needn't be nearer the real one than the gap without.", "The magnetic orders were compared without spin–orbit coupling, which is strong on Ir, and can change which is lowest.", "r²SCAN+rVV10 can choose the wrong magnetic order, or give one to a crystal that really has none."], "caution": "The crystal's structure or ground state is in some doubt; see the notes after the results.", "structure": {"cell": {"a": 7.114, "c": 8.395}, "sites": [["Cs", "4d", 0, 0.5, 0.25], ["Ir", "2a", 0, 0, 0], ["Br", "4e", 0, 0, 0.296], ["F", "8h", 0.1926, 0.1926, 0]], "relaxed_in": "r²SCAN+rVV10", "starting_structure": "a calculated one, made by putting other elements into a structure from the Materials Project or the Crystallography Open Database and relaxing it with the learned potential PET-OMat"}, "values": {"mean_charges_e": {"Cs": 0.9, "Ir": 1.73, "Br": -0.44, "F": -0.66}, "mean_basin_volumes_Å3": {"Cs": 35.3, "Ir": 13.1, "Br": 33.5, "F": 15.5}}, "ground_state": {"method": "r²SCAN+rVV10", "program": "our DFT code", "energy_above_hull_meV_per_atom": 21, "magnetic_order": "ferromagnetic", "kind_of_order_is_decided_in_this_method": false}, "notes_on_the_results": {"notes": ["The remaining notes are on the crystal's structure and ground state.", "The magnetic order is undecided, since the lowest states are too close to rank with confidence.", "The gap depends on the order: in r²SCAN+rVV10 and on the same k-points, another state, with opposed spins and no net moment, has a gap that is 0.09 eV wider."]}, "run_times": {"this_property": ["Our DFT code, r²SCAN+rVV10 single point with Bader charges (9 atoms, 6×6×6 k-mesh, spin-polarised): 39 s on 4 vCPUs (Intel Xeon)."]}}